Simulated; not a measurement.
{"formula": "MgHfPd3", "space_group": "Cm", "property": "relaxed structure and formation energy", "method": {"name": "r²SCAN", "program": "dft", "known_error": "On alloys and other crystals with few anions or none in our tests, it missed measured formation enthalpies by 0.05 eV per atom and volumes by 1.5% on average. Its competing phases and elements may have used any of our builds. Put on one zero, their energies agreed within 0.13 meV per atom in nine of ten, but about one magnetic run in fifty ended in another state."}, "notes": ["A learned potential took the relaxation's first steps, and DFT finished it. No distortion of lower symmetry was looked for, except any that an order of spins or orbitals brings, so the crystal may be unstable against one.", "The values with spin–orbit coupling rest on a further run, with no atom moved. All the others leave it out.", "The hull is built from a list of measured and predicted phases of these elements, in the same method. Most of those were relaxed by a learned potential and then loosely by DFT, which in a few left the potential's cell as it was.", "In our tests the cohesive energies of 22 transition metals missed by 0.4 eV per atom on average, and a compound carries its elements' errors in proportion.", "The states at the Fermi level are averaged over about 0.1 eV.", "A label such as Pd1 counts that element's sites, in the structure's order.", "The formation energy is relative to hcp Mg, hcp Hf and fcc Pd (ferromagnetic in r²SCAN, unlike the real metal; the moments lower that metal by about 10 meV per Pd atom).", "Our list of phases has no other structure of this formula, so none was compared."], "values": {"formation_energy_eV_per_atom": -0.689, "energy_above_hull_meV_per_atom": 95, "cohesive_energy_eV_per_atom": 4.76, "band_gap_eV": 0.0, "states_at_fermi_level_per_eV_per_atom": 0.49, "unenhanced_sommerfeld_coefficient_mJ_per_K2_per_mol_of_atoms": 1.16, "density_g_per_cm3": 10.58, "volume_Å3_per_atom": 16.39, "magnetic_order": "none", "formation_energy_with_spin_orbit_eV_per_atom": -0.688, "band_gap_with_spin_orbit_eV": 0.0, "states_at_fermi_level_with_spin_orbit_per_eV_per_atom": 0.5, "dimensions_of_bonding": 3, "is_polar": true, "nearest_neighbours_Å": {"Mg–Pd": 2.64, "Hf–Pd": 2.69}, "neighbours": {"Mg": "9 Pd at 2.64 to 3.18 Å and 3 Hf (1 at 2.94 and 2 at 3.10 Å) [cuboctahedron]", "Hf": "9 Pd at 2.69 to 3.07 Å and 3 Mg (1 at 2.94 and 2 at 3.10 Å) [cuboctahedron]", "Pd1": "3 Mg (1 at 2.78 and 2 at 2.79 Å), 6 Pd at 2.82 to 3.03 Å and 3 Hf at 2.83 Å [cuboctahedron]", "Pd2": "3 Mg (2 at 2.64 and 1 at 3.18 Å), 3 Hf (2 at 2.69 and 1 at 3.07 Å) and 6 Pd at 2.86 to 3.03 Å [cuboctahedron]", "Pd3": "3 Mg (2 at 2.79 and 1 at 2.87 Å), 3 Hf (2 at 2.79 and 1 at 2.81 Å) and 6 Pd at 2.82 to 2.99 Å [cuboctahedron]"}, "shortest_distances_of_other_pairs_Å": {"Mg–Mg": 3.84, "Hf–Hf": 3.84}, "lowest_mixture_of_other_formulas": [{"formula": "Mg2HfPd3", "space_group": "Cmmm", "share_of_atoms": 0.6, "formation_energy_eV_per_atom": -0.72, "structure_is_by_analogy": true}, {"formula": "HfPd3", "space_group": "P6_3/mmc", "share_of_atoms": 0.4, "formation_energy_eV_per_atom": -0.881, "structure_is_from": "the Materials Project"}], "energy_above_that_mixture_meV_per_atom": 95}, "structure": {"cell": {"a": 9.037, "b": 3.844, "c": 6.321, "beta": 131.73}, "sites": [["Mg", "2a", 0, 0, 0], ["Hf", "2a", 0.1481, 0, 0.5781], ["Pd", "2a", 0.374, 0, 0.1695], ["Pd", "2a", 0.5671, 0, 0.7865], ["Pd", "2a", 0.7687, 0, 0.3991]], "relaxed_in": "r²SCAN", "before_relaxation": {"source": "a calculated one from the Alexandria database", "space_group": "Cm", "cell": {"a": 9.032, "b": 3.912, "c": 6.325, "beta": 131.49}, "sites": [["Mg", "2a", 0, 0, 0], ["Hf", "2a", 0.1503, 0, 0.5801], ["Pd", "2a", 0.3757, 0, 0.1725], ["Pd", "2a", 0.5687, 0, 0.7873], ["Pd", "2a", 0.7703, 0, 0.402]]}}, "notes_on_the_results": {"notes": ["No lower state came from starting with parallel or opposed spins."]}, "run_times": {"relaxation_and_ground_state": ["The learned potential PET-MAD, first guess at the structure, which DFT may not use (5 atoms): 19 s on 4 vCPUs (Intel Xeon).", "r²SCAN single point, 6 runs (5 atoms): from 14 s (384 k-points, spin-polarised, light settings) to 59 s (1,080 k-points) on 4 vCPUs, summing to 2.6 min.", "r²SCAN single point, 5 runs (10 atoms, 192 k-points, spin-polarised, light settings): 13 to 21 s each on 16 vCPUs, summing to 82 s.", "r²SCAN relaxation, 2 runs (5 atoms): 10 s (500 k-points, 5 steps) and 12 s (1,080 k-points, 4 steps) on 16 vCPUs (AMD EPYC).", "r²SCAN single point with band energies (5 atoms, 560 k-points, bands at 710 k-points): 26 s on 16 vCPUs (Intel Xeon).", "r²SCAN single point with density of states (5 atoms, 240 k-points, 1,920-point k-mesh for the density of states): 18 s on 16 vCPUs (Intel Xeon).", "r²SCAN+SOC single point with density of states (5 atoms, 240 k-points, 1,920-point k-mesh for the density of states): 20 s on 16 vCPUs (AMD EPYC).", "Together these used 57 vCPU-minutes."]}}